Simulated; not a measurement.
{"formula": "LaTa7O19", "space_group": "P-6c2", "property": "vacancy", "of": {"defect": "O vacancy", "site": ["O", "4h", "1/3", "2/3", 0.1681], "charge": 0}, "method": {"name": "r²SCAN supercell, relaxed in a fixed cell", "program": "dft", "known_error": "In 25 pure metals the vacancy's energy was 0.3 eV from the measured one on average and up to 1.1 eV off, and O's in twelve oxides 0.8 eV and up to 1.9; no alloy or metallic compound was checked, and of magnetic compounds only two oxides, whose O vacancies were 0.3 and 0.9 eV too high."}, "notes": ["It is in a supercell of 162 atoms that repeats every 10.8 Å.", "In the compound the chemical potential of O is at most its element's, and wherever it is lower, the vacancy costs less by as much.", "Only the neutral defect was calculated, though in a crystal with a gap a charged one may cost less.", "An element's sites are numbered in the order in which the structure lists them.", "The values leave out spin–orbit coupling.", "The remaining notes are on the crystal's structure and ground state.", "In a wide-gap oxide of Ti, V, Nb, Ta, Mo or W, the gap in r²SCAN is typically 0 to 15% below the measured edge of absorption, by our tests.", "With spin–orbit coupling a gap in r²SCAN is usually too narrow, so it needn't be nearer the real one than the gap without."], "caution": "The crystal's structure or ground state is in some doubt; see the notes after the results.", "values": {"formation_energy_with_its_atom_put_in_its_element_eV": 4.71, "the_same_with_no_atom_moved_eV": 5.68, "element_as": "O₂ molecules", "change_of_net_moment_muB": 0.0}, "structure": {"cell": {"a": 6.243, "c": 20.029}, "sites": [["La", "2a", 0, 0, 0], ["Ta", "2c", "1/3", "2/3", 0], ["Ta", "12l", 0.0265, 0.3351, 0.1563], ["O", "4g", 0, 0, 0.1327], ["O", "4h", "1/3", "2/3", 0.1681], ["O", "6k", 0.0425, 0.2905, 0.25], ["O", "12l", 0.0977, 0.3888, 0.0575], ["O", "12l", 0.4206, 0.0877, 0.6538]], "relaxed_in": "r²SCAN", "starting_structure": "a calculated one from the Materials Project"}, "ground_state": {"method": "r²SCAN", "program": "dft", "energy_above_hull_meV_per_atom": 0, "magnetic_order": "none"}, "notes_on_the_results": {"notes": ["Of the sites that DFT relaxed, the cheapest is O2.", "Relaxing moves the nearest atoms: 3 Ta by 0.08 Å inwards on average.", "The crystal's gap in r²SCAN is 3.68 eV, and the vacancy leaves 2.0 electrons in it, about 2.4 eV above the valence band.", "A learned potential (PET-OMat) gave DFT its first guesses, and found no other low minimum by pushing the atoms around this vacancy. Also relaxed: O1, 0.53 eV higher (its largest move is O's 0.28 Å and its highest filled level lies about 2.2 eV above the valence band); O5 from its first guess, 1.05 eV higher (its largest move is O's 0.32 Å and its highest filled level lies about 2.9 eV above the valence band); O5 from a pushed guess, 1.90 eV higher (its largest move is O's 0.81 Å, its shortest new contact is O–O at 2.92 Å and its highest filled level lies about 3.6 eV above the valence band); O4 from the undistorted crystal, 2.00 eV higher; O3 from the undistorted crystal, 2.08 eV higher; O3 from its first guess, 2.29 eV higher; O4 from its first guess, 2.53 eV higher.", "The remaining notes are on the crystal's structure and ground state.", "The ground state's band edges weren't searched for again with spin–orbit coupling, so its gap with that may be too wide."]}, "run_times": {"this_property": ["Choice of a supercell: 1 s on 16 vCPUs (Intel Xeon).", "The learned potential PET-OMat, relaxations of a supercell with a vacancy (161 atoms, 5 defect positions): 4.2 min on 16 vCPUs (Intel Xeon).", "r²SCAN relaxation in a fixed cell, 11 runs (4 k-points): from 65 s (162 atoms, 8 steps) to 3.2 min (161 atoms, 13 steps) on 16 vCPUs (AMD EPYC), summing to 25 min.", "r²SCAN single point, 27 runs: from 22 s (161 atoms, 4 k-points) to 3.3 min (161 atoms, 4 k-points, spin-polarised) on 16 vCPUs (AMD EPYC), summing to 42 min.", "r²SCAN single point (54 atoms, 12 k-points): 18 s on 4 vCPUs (AMD EPYC).", "Together these used 19 vCPU-hours.", "Its runs, timed or not, include those on the perfect crystal, but not any shared ones behind its element's energy."]}}